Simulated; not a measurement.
{"formula": "BaAl(BO3)F2", "space_group": "P-62c", "property": "Seebeck coefficient against doping and temperature", "of": {"carriers": "electrons"}, "method": {"name": "Boltzmann equation at a constant relaxation time, on HSE06's bands with spin–orbit coupling, as our own script fitted them to its levels and r²SCAN's", "program": "The DFT code and BoltzTraP2 26.3.1", "known_error": "In our only tests with gaps over 1 eV in r²SCAN, on three oxides and TiCoSb, whose gaps reach 2.2 eV, it fell short of all 14 measured coefficients, typically by a third. Our checks add no k-points between the lines that a note describes, so a value can occasionally be off by several times what they show, above all where many bands cross near an edge, as in a supercell."}, "notes": ["Each mass is that of one parabolic band with as many electrons and the same conductivity or Seebeck coefficient.", "The values without an axis are for grains of all orientations side by side.", "While one sign of carrier conducts, the coefficient depends on how the relaxation time changes with energy, and not on its length. The second set of values has scattering in proportion to the density of states, which in doped crystals missed measurements by more, nearly always falling short, and sometimes had the wrong sign.", "The highest power factor is sought among the dopings of 10¹⁷ to 10²¹ per cm³ that give the coefficient the carriers' own sign, and leave the Fermi level within 0.5 eV of the gap.", "Doping only moves the Fermi level in the static crystal's bands, which is crude at 10²¹ per cm³. Phonon drag and polarons are left out, and whether the crystal can be so doped or so heated isn't calculated.", "The remaining notes are on the crystal's structure and ground state.", "The gap in r²SCAN is typically 20 to 30% too narrow, by our tests."], "caution": "Some of these results are doubtful; see the notes after them.", "values": {"net_doping_per_cm3": [1e+18, 1e+19, 1e+20, 1e+21], "seebeck_coefficient_microvolt_per_K": {"300 K": [-392, -202, -62, null], "600 K": [-481, -286, -115, null], "900 K": [-534, -338, -156, null]}, "seebeck_coefficient_with_scattering_by_density_of_states_microvolt_per_K": {"300 K": [-347, -162, -39, null], "600 K": [-434, -241, -79, null], "900 K": [-485, -289, -112, null]}, "seebeck_coefficient_by_axis_microvolt_per_K": {"a": {"300 K": [-392, -202, -62, null], "600 K": [-481, -286, -114, null], "900 K": [-534, -337, -155, null]}, "c": {"300 K": [-391, -202, -62, null], "600 K": [-482, -286, -115, null], "900 K": [-535, -339, -157, null]}}, "conductivity_over_relaxation_time_1e18_per_ohm_m_s": {"300 K": [0.061, 0.61, 5.9, null], "600 K": [0.06, 0.6, 5.8, null], "900 K": [0.058, 0.58, 5.6, null]}, "conductivity_over_relaxation_time_by_axis_1e18_per_ohm_m_s": {"a": {"300 K": [0.061, 0.61, 5.9, null], "600 K": [0.06, 0.6, 5.8, null], "900 K": [0.058, 0.58, 5.6, null]}, "c": {"300 K": [0.062, 0.61, 5.9, null], "600 K": [0.06, 0.6, 5.8, null], "900 K": [0.059, 0.59, 5.7, null]}}, "fermi_level_above_the_conduction_band_bottom_eV": {"300 K": [-0.05, 0.02, 0.17, null], "600 K": [-0.16, -0.03, 0.15, null], "900 K": [-0.29, -0.1, 0.13, null]}, "conductivity_mass_in_electron_masses": {"300 K": [0.46, 0.46, 0.48, null], "600 K": [0.47, 0.47, 0.49, null], "900 K": [0.48, 0.49, 0.5, null]}, "seebeck_mass_in_electron_masses": {"300 K": [0.45, 0.45, 0.45, null], "600 K": [0.45, 0.45, 0.46, null], "900 K": [0.46, 0.46, 0.46, null]}, "highest_power_factor_over_relaxation_time_1e10_W_per_m_K2_s": {"300 K": 2.8, "600 K": 7.7, "900 K": 14}, "doping_at_that_power_factor_per_cm3": {"300 K": 3e+19, "600 K": 7e+19, "900 K": 1e+20}, "seebeck_coefficient_at_that_power_factor_microvolt_per_K": {"300 K": -131, "600 K": -136, "900 K": -135}, "gap_of_these_bands_eV": 8.29}, "structure": {"cell": {"a": 4.887, "c": 9.373}, "sites": [["Ba", "2a", 0, 0, 0], ["Al", "2c", "1/3", "2/3", 0.25], ["B", "2d", "2/3", "1/3", 0.25], ["O", "6h", 0.3829, 0.0555, 0.25], ["F", "4f", "1/3", "2/3", 0.0538]], "relaxed_in": "r²SCAN", "starting_structure": "a measured one from the Crystallography Open Database"}, "ground_state": {"method": "r²SCAN", "program": "dft", "energy_above_hull_meV_per_atom": 0, "magnetic_order": "none"}, "notes_on_the_results": {"notes": ["The bands are r²SCAN's, corrected by a fit to HSE06's own levels at 38 k-points. Near the edges the fit misses a point that is left out of it by about 2 meV, on average.", "The bands have a gap of 8.29 eV, against a gap of 7.21 eV in r²SCAN with spin–orbit coupling.", "Within 0.3 eV of their bottom, the conduction bands have minima at Γ (one valley).", "The sums count the calculated bands' states within 1.2 eV of the band edges, with BoltzTraP2's limit on the Fermi function's argument (fd._FD_XMAX) set to 60. For the second set, our script finds the mean squared velocity at each energy in bins of 0.005 meV, on up to eight randomly shifted k-meshes.", "BoltzTraP2 interpolated the bands from 216 k-points that symmetry leaves distinct, and misses further points near the edges by about 1 meV. The crystal's lattice planes lie up to 9.4 Å apart, so each k-point near a band edge was put on a line of 16 across the zone, at right angles to those planes. As a check, the sums were repeated with lines of half as many, and with a Fourier series that is smoother from one line to the next, each time with other random shifts. That changes the given tables of Seebeck coefficients and conductivities by 3% or less, with a coefficient's size taken as at least 86 μV/K and at most 500.", "A null Seebeck coefficient at one doping is where the Fermi level would lie over 0.5 eV beyond the gap, which wasn't calculated.", "The remaining notes are on the crystal's structure and ground state.", "The crystal's relaxation began in space group P-6 with 16 atoms in the primitive cell, and ended within 0.03 Å of the higher symmetry of space group P-62c."]}, "run_times": {"this_property": ["r²SCAN+SOC single point with band energies, 7 runs (16 atoms, 75 k-points): from 11 s (bands at 3 k-points) to 47 s (bands at 75 k-points) on 16 vCPUs, summing to 3.1 min.", "Gaussian-process model of a hybrid's correction to the bands, 3 runs: 1 to 2 s each on 4 vCPUs (AMD EPYC), summing to 4 s.", "HSE06+SOC single point with band energies, 2 runs (16 atoms, 32 k-points, light settings): 2.8 min (bands at 12 k-points) and 4.2 min (bands at 18 k-points) on 16 vCPUs (AMD EPYC).", "BoltzTraP2, band interpolation and Boltzmann transport, 3 runs (16 atoms, 28 bands): from 38 s (128 irreducible k-points) to 44 s (216 irreducible k-points) on 4 vCPUs (AMD EPYC), summing to 2.1 min.", "BoltzTraP2, band interpolation and search for valleys (16 atoms, 28 bands, 72 irreducible k-points): 3 s on 4 vCPUs (AMD EPYC).", "Together these used 2.8 vCPU-hours."]}}